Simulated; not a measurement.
{"formula": "Cs3RbCo2Br8", "space_group": "P-3m1", "property": "band gap", "method": {"name": "HSE06, without phonons or spin–orbit coupling", "program": "dft", "known_error": "In our tests on 44 magnetic insulators of 3d metals, HSE06 missed the measured gap, mostly an edge of absorption, by 0.7 eV on average, and was usually too wide."}, "notes": ["Whether the gap is direct is judged in the zone of the magnetic cell, which is twice as large as the crystal's primitive cell and folds its bands.", "Excitations within a partly filled d shell can absorb light far below this gap.", "The remaining notes are on the crystal's structure and ground state.", "r²SCAN+U+rVV10 can choose the wrong magnetic order, or give one to a crystal that really has none."], "caution": "The crystal's structure or ground state is in some doubt; see the notes after the results.", "structure": {"cell": {"a": 7.885, "c": 10.156}, "sites": [["Cs", "1a", 0, 0, 0], ["Cs", "2d", "1/3", "2/3", 0.3785], ["Rb", "1b", 0, 0, 0.5], ["Co", "2d", "1/3", "2/3", 0.8083], ["Br", "2d", "1/3", "2/3", 1.0408], ["Br", "6i", 0.1726, 0.8274, 0.7094]], "relaxed_in": "r²SCAN+U+rVV10 (U = 2.3 eV on Co)", "starting_structure": "a calculated one from the Alexandria database"}, "values": {"band_gap_eV": 4.24, "gap_type": "indirect, but nearly direct", "least_direct_gap_eV": 4.27, "sizes_of_the_largest_moments_within_atomic_spheres_μB": {"Co": 2.6}}, "ground_state": {"method": "r²SCAN+U+rVV10", "program": "dft", "energy_above_hull_meV_per_atom": 65, "band_gap_eV": 3.27, "magnetic_order": "antiferromagnetic"}, "notes_on_the_results": {"notes": ["The remaining notes are on the crystal's structure and ground state.", "The crystal's relaxation moved far from the starting structure."]}, "run_times": {"this_property": ["HSE06 single point with band energies (28 atoms, 4 k-points, bands at 7 k-points, spin-polarised): 3.8 min on 32 vCPUs (Intel Xeon)."]}}